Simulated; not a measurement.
{"subject": "A step of wet etching: the Si–H bond of Si(OH)F₂–H, attacked in water by HF₂⁻, with 3 further water molecules", "context": "The molecule can be a dissolved product of etching. The etchant is met in buffered and dilute HF. Clusters and etchants are crossed systematically, so this needn't be a workable etch, and one step's rate isn't a film's etch rate.", "cluster_smiles": "O[Si:1](F)(F)[H:2]", "etchant_smiles": "[F-:3].F", "numbered_atoms": "1 is the centre, 2 leaves it, and 3 or an atom like it attacks. Protons on N, O, S and halogens are free to move, so the names are of the starting forms.", "total_charge": -1, "method": {"search": "A learned potential (OrbMol-v2), with a correction for the solvent that we fitted to DFT, searched at random for the complexes, intermediates and saddles, with protons passing directly or by way of the other molecules. It kept only paths on which the named etchant breaks the named bond, though a water may bind the centre too, and which leave the cluster's other bonds whole. So an attack by another of the molecules, on another bond or on a capping group may be faster. Most of that search ran on a quicker network that we taught to copy the potential, which then refined the lowest. All structures are closed shells, so no path by way of radicals, or of the solid's own electrons and holes, was searched.", "structures_and_vibrations": "B3LYP-D4 in PySCF, in a C-PCM continuum of water with SMD's radii (but at least 2 Å for metals), then converged the lowest candidates, followed each saddle downhill to both its ends by relaxations in short steps, and gave the vibrations, by differences of its forces. Its basis is def2-SVP on H to F, and def2-TZVP on heavier atoms without the main groups' f functions, with diffuse functions on N, chalcogens and halogens. Every structure, vibration and energy here is from DFT or beyond. ", "energies": "Final energies are single points by PySCF, in the def2-TZVPD basis with density fitting, in SMD's continuum of water at 25 °C, with SMD18's radii for Br and I and at least 2 Å for each metal. Elements past Kr have def2's scalar-relativistic core potentials, and there is no other relativity, no spin–orbit coupling and no counterpoise correction. The second continuum is C-PCM, with 1.2 times the van der Waals radii (1.32 Å for H, and at least 2.4 Å for metals) and no surface tensions. The values in a vacuum are on the same structures. There most ions with two or more negative charges don't bind their last electrons, which only the basis holds in. CCSD(T) is a composite estimate of its basis limit in a vacuum, with ωB97M-V's solvation energy added: Hartree–Fock in quadruple zeta, MP2's correlation extrapolated from triple and quadruple zeta (both by PySCF), and Psi4's DLPNO-CCSD(T) less its local MP2 in triple zeta, with its normal cut-offs, but for a tight one on pairs and looser ones on triples. The bases are jun-cc-pV(n+d)Z for H, B to F and Al to Cl, cc-pwCVnZ for the d block, and aug-cc-pwCVnZ less its highest diffuse shell for the heavier p block, with core potentials from Cu on. The d block's outer cores and the heavier p block's d shells are correlated, and other cores are frozen. On 14 small reactions of ours, the local approximation was 0.014 eV (0.6% of their mean size) from canonical CCSD(T) on average, and at most 0.04 eV (3%), and bound every complex a little too weakly.", "charges_and_bond_orders": "Charges, Wiberg's bond orders (both in intrinsic atomic orbitals) and frontier levels are ωB97M-V's in SMD. Atoms are numbered by their lines in that point's own structure, and angles are in degrees.", "free_energies": "A free energy adds to each method's energy the zero-point and thermal terms of a rigid rotor and harmonic oscillator, with Grimme's free-rotor entropy for soft modes, at 1 mol/L. Each state is the lowest arrangement that was found for it, with no symmetry number or entropy of conformers, so values are for one bond. Changes of conformer and of hydrogen bonds, the moves of protons away from an intermediate's centre or within the reactants' and products' complexes, and a metal's uptake of water are all taken to be fast.", "barriers_and_rates": "The barrier is the largest rise in free energy along the path, from the separate reactants, their complex, or any intermediate that is reached before that rise's top. B3LYP-D4, with estimated thermal terms, judges which minima off the path are so reached. But where such a minimum seemed deep enough to raise the barrier, and its way in lay within about 30 kJ/mol of that top, ωB97M-V at 25 °C settles it for all methods. Every method's barrier is along the path that is lowest by ωB97M-V, which needn't be its own lowest. Rates are Eyring's, with no tunnelling or recrossing. The continuum is that of pure water at 25 °C at every temperature, which is a rough stand-in for a hot or concentrated bath, and its own entropy is counted in the energy. Bringing molecules together costs a gas's entropy here, so a barrier from the separate reactants probably grows too fast with temperature, by roughly 15 kJ/mol in 100 K, and these rates give no reliable activation energy."}, "known_errors": "These calculations missed their check against measurements, in every method. On 31 measured rates of molecules in water, ωB97M-V's barriers are 13 kJ/mol (17%) off on average, which is over a hundredfold in rate. It orders 49 of 53 clearly different pairs of molecules' rates rightly, but its differences are about as far off as the measured ones are large. Against 19 etch rates of Si, Ge and their compounds, each taken as one site's barrier, it's 27 kJ/mol (30%) off, and orders only 16 of 21 clear pairs rightly, so it doesn't predict selectivities. Its 22 activation energies are 30 kJ/mol (51%) too low on average. No molecule tested an oxidation, fluoride's attack on Si, or any bond of Si or Ge but Si–O, and nothing tested HfO₂, ZrO₂, a low-k film or any III–V compound but AlN. For Si–Si and Si–H bonds, ωB97M-V's barriers are 4 kJ/mol (5%) off on average against five etch rates of silicon, in baths with no oxidant. In our own tests, three new searches in place of the one, with an earlier and less thorough way of following them up, moved 102 barriers by 4 kJ/mol (6%) on average, 13 of them by over 10, and by at most 26. Converging and vibrating the structures again in a triple-zeta basis on every atom moved 21 smaller cases' barriers by 1.2 kJ/mol (1.4%) on average, and by at most 4. The forces leave out the grid's response. Adding it, on a finer grid, moved 34 structures' free energies by 0.3 kJ/mol on average (0.4% of a typical barrier), and by at most 3.", "separate_reactants": {"about": "The zero of every level is the cluster alone at 1 mol/L, and the etchant together with its waters at 1 mol/L, each in the continuum. The etchant's waters are arranged as in a further search, for forms with fewer hydrogen bonds, whose softer vibrations lower the free energy. ", "cluster": {"centre": "Si2", "centre's_charge": 1.83, "centre's_neighbours": [{"atoms": "Si2–H6", "group": "H, which leaves", "length_ang": 1.456, "bond_order": 0.87, "charge": -0.19}, {"atoms": "Si2–O1", "group": "OH", "length_ang": 1.611, "bond_order": 0.82, "charge": -0.91, "hydrogen_bonds_accepted": 0, "angle_from_the_leaving_atom": 110}, {"atoms": "Si2–F3", "group": "F", "length_ang": 1.605, "bond_order": 0.63, "charge": -0.58, "hydrogen_bonds_accepted": 0, "angle_from_the_leaving_atom": 110}, {"atoms": "Si2–F4", "group": "F", "length_ang": 1.605, "bond_order": 0.63, "charge": -0.58, "hydrogen_bonds_accepted": 0, "angle_from_the_leaving_atom": 110}], "highest_filled_eV": -12.72, "lowest_empty_eV": 0.904}, "etchant_with_its_waters": {"molecules": "HF₂⁻ + 3 H₂O", "highest_filled_eV": -11.33, "imaginary_modes_counted_as_real_per_cm": ["52i"]}}, "mechanism": "associative: the centre takes a new group, and the bond breaks afterwards", "lowest_path_found": [{"point": "the reactants' complex", "molecules": "SiH₂OF₂ + HF₂⁻ + 3 H₂O", "free_energy_at_25_C_kJ_per_mol": {"ωB97M-V": 26.0, "PBE0-D3(BJ)": 16.8, "r²SCAN-D4": 13.6, "LC-ωPBE-D3(BJ)": 26.9, "CCSD(T)": 32.6, "ωB97M-V in C-PCM": 19.2}, "energy_without_thermal_terms_by_ωB97M-V_kJ_per_mol": -39.0, "centre": "Si2", "centre's_charge": 1.79, "centre's_neighbours": [{"atoms": "Si2–H5", "group": "H, which leaves", "length_ang": 1.459, "bond_order": 0.87, "charge": -0.19}, {"atoms": "Si2–O1", "group": "OH", "length_ang": 1.592, "bond_order": 0.89, "charge": -0.94, "hydrogen_bonds_accepted": 0, "angle_from_the_leaving_atom": 112}, {"atoms": "Si2–F3", "group": "F", "length_ang": 1.611, "bond_order": 0.62, "charge": -0.59, "hydrogen_bonds_accepted": 0, "angle_from_the_leaving_atom": 109}, {"atoms": "Si2–F4", "group": "F", "length_ang": 1.618, "bond_order": 0.61, "charge": -0.58, "hydrogen_bonds_accepted": 1, "angle_from_the_leaving_atom": 108}]}, {"point": "saddle 1", "what": "Between the two ends of its descents, Si2–F6 forms.", "unstable_mode_per_cm": "56i", "that_mode_mostly_changes": ["Si2–F6"], "free_energy_at_25_C_kJ_per_mol": {"ωB97M-V": 25.8, "PBE0-D3(BJ)": 25.7, "r²SCAN-D4": 16.8, "LC-ωPBE-D3(BJ)": 33.2, "CCSD(T)": 33.2, "ωB97M-V in C-PCM": 19.5}, "energy_without_thermal_terms_by_ωB97M-V_kJ_per_mol": -44.7, "note": "By ωB97M-V, with the thermal terms, it lies under a neighbouring minimum, and so is no barrier from that side.", "centre": "Si2", "centre's_charge": 1.78, "centre's_neighbours": [{"atoms": "Si2–H5", "group": "H, which leaves", "length_ang": 1.458, "bond_order": 0.84, "charge": -0.22}, {"atoms": "Si2–O1", "group": "OH", "length_ang": 1.61, "bond_order": 0.83, "charge": -0.94, "hydrogen_bonds_accepted": 0, "angle_from_the_leaving_atom": 122}, {"atoms": "Si2–F3", "group": "F", "length_ang": 1.636, "bond_order": 0.58, "charge": -0.62, "hydrogen_bonds_accepted": 0, "angle_from_the_leaving_atom": 102}, {"atoms": "Si2–F4", "group": "F", "length_ang": 1.615, "bond_order": 0.61, "charge": -0.59, "hydrogen_bonds_accepted": 0, "angle_from_the_leaving_atom": 114}, {"atoms": "Si2–F6", "group": "F", "length_ang": 2.405, "bond_order": 0.14, "charge": -0.61, "hydrogen_bonds_accepted": 2, "angle_from_the_leaving_atom": 74}]}, {"point": "intermediate 1", "what": "an adduct", "molecules": "SiH₂OF₃⁻ + HF + 3 H₂O", "free_energy_at_25_C_kJ_per_mol": {"ωB97M-V": 0.3, "PBE0-D3(BJ)": 1.0, "r²SCAN-D4": -7.1, "LC-ωPBE-D3(BJ)": 5.9, "CCSD(T)": 5.3, "ωB97M-V in C-PCM": -2.0}, "energy_without_thermal_terms_by_ωB97M-V_kJ_per_mol": -75.4, "centre": "Si2", "centre's_charge": 1.77, "centre's_neighbours": [{"atoms": "Si2–H5", "group": "H, which leaves", "length_ang": 1.473, "bond_order": 0.82, "charge": -0.26}, {"atoms": "Si2–O1", "group": "OH", "length_ang": 1.678, "bond_order": 0.69, "charge": -0.88, "hydrogen_bonds_accepted": 1, "angle_from_the_leaving_atom": 124}, {"atoms": "Si2–F3", "group": "F", "length_ang": 1.71, "bond_order": 0.5, "charge": -0.66, "hydrogen_bonds_accepted": 0, "angle_from_the_leaving_atom": 91}, {"atoms": "Si2–F4", "group": "F", "length_ang": 1.643, "bond_order": 0.59, "charge": -0.61, "hydrogen_bonds_accepted": 0, "angle_from_the_leaving_atom": 119}, {"atoms": "Si2–F6", "group": "F", "length_ang": 1.754, "bond_order": 0.44, "charge": -0.61, "hydrogen_bonds_accepted": 2, "angle_from_the_leaving_atom": 89}]}, {"point": "saddle 2", "what": "Between the two ends of its descents, Si2–F6 forms and H18 moves from F6 to O9.", "unstable_mode_per_cm": "224i", "that_mode_mostly_changes": ["F6–H18", "O9–H18", "Si2–F6"], "free_energy_at_25_C_kJ_per_mol": {"ωB97M-V": 38.0, "PBE0-D3(BJ)": 42.0, "r²SCAN-D4": 26.8, "LC-ωPBE-D3(BJ)": 45.8, "CCSD(T)": 53.1, "ωB97M-V in C-PCM": 36.3}, "energy_without_thermal_terms_by_ωB97M-V_kJ_per_mol": -43.8, "centre": "Si2", "centre's_charge": 1.73, "centre's_neighbours": [{"atoms": "Si2–H5", "group": "H, which leaves", "length_ang": 1.483, "bond_order": 0.8, "charge": -0.28}, {"atoms": "Si2–O1", "group": "OH", "length_ang": 1.722, "bond_order": 0.63, "charge": -0.88, "hydrogen_bonds_accepted": 1, "angle_from_the_leaving_atom": 162}, {"atoms": "Si2–F3", "group": "F", "length_ang": 1.677, "bond_order": 0.53, "charge": -0.65, "hydrogen_bonds_accepted": 0, "angle_from_the_leaving_atom": 99}, {"atoms": "Si2–F4", "group": "F", "length_ang": 1.734, "bond_order": 0.46, "charge": -0.63, "hydrogen_bonds_accepted": 1, "angle_from_the_leaving_atom": 90}, {"atoms": "Si2–F6", "group": "F", "length_ang": 2.24, "bond_order": 0.19, "charge": -0.6, "hydrogen_bonds_accepted": 1, "angle_from_the_leaving_atom": 78}, {"atoms": "Si2–F7", "group": "F", "length_ang": 1.715, "bond_order": 0.49, "charge": -0.66, "hydrogen_bonds_accepted": 0, "angle_from_the_leaving_atom": 91}], "other_changing_bonds": [{"atoms": "F6–H18", "length_ang": 1.173, "bond_order": 0.38}, {"atoms": "O9–H18", "length_ang": 1.179, "bond_order": 0.45}]}, {"point": "intermediate 2", "what": "an adduct", "molecules": "SiH₂OF₄²⁻ + H₃O⁺ + 2 H₂O", "free_energy_at_25_C_kJ_per_mol": {"ωB97M-V": 35.1, "PBE0-D3(BJ)": 39.4, "r²SCAN-D4": 22.6, "LC-ωPBE-D3(BJ)": 42.6, "CCSD(T)": 50.6, "ωB97M-V in C-PCM": 38.2}, "energy_without_thermal_terms_by_ωB97M-V_kJ_per_mol": -55.2, "centre": "Si2", "centre's_charge": 1.72, "centre's_neighbours": [{"atoms": "Si2–H5", "group": "H, which leaves", "length_ang": 1.503, "bond_order": 0.78, "charge": -0.32}, {"atoms": "Si2–O1", "group": "OH", "length_ang": 1.767, "bond_order": 0.56, "charge": -0.89, "hydrogen_bonds_accepted": 1, "angle_from_the_leaving_atom": 176}, {"atoms": "Si2–F3", "group": "F", "length_ang": 1.729, "bond_order": 0.47, "charge": -0.67, "hydrogen_bonds_accepted": 0, "angle_from_the_leaving_atom": 92}, {"atoms": "Si2–F4", "group": "F", "length_ang": 1.724, "bond_order": 0.48, "charge": -0.68, "hydrogen_bonds_accepted": 0, "angle_from_the_leaving_atom": 92}, {"atoms": "Si2–F6", "group": "F", "length_ang": 1.755, "bond_order": 0.44, "charge": -0.63, "hydrogen_bonds_accepted": 1, "angle_from_the_leaving_atom": 91}, {"atoms": "Si2–F7", "group": "F", "length_ang": 1.824, "bond_order": 0.39, "charge": -0.62, "hydrogen_bonds_accepted": 1, "angle_from_the_leaving_atom": 87}]}, {"point": "saddle 3", "what": "Between the two ends of its descents, Si2–H5 breaks and H13 moves from O8 to H5.", "unstable_mode_per_cm": "740i", "that_mode_mostly_changes": ["O8–H13", "H5–H13"], "free_energy_at_25_C_kJ_per_mol": {"ωB97M-V": 49.3, "PBE0-D3(BJ)": 46.8, "r²SCAN-D4": 23.4, "LC-ωPBE-D3(BJ)": 56.3, "CCSD(T)": 61.1, "ωB97M-V in C-PCM": 48.0}, "energy_without_thermal_terms_by_ωB97M-V_kJ_per_mol": -30.5, "centre": "Si2", "centre's_charge": 1.9, "centre's_neighbours": [{"atoms": "Si2–H5", "group": "H, which leaves", "length_ang": 1.669, "bond_order": 0.37, "charge": -0.27}, {"atoms": "Si2–O1", "group": "OH", "length_ang": 1.746, "bond_order": 0.57, "charge": -0.91, "hydrogen_bonds_accepted": 1, "angle_from_the_leaving_atom": 90}, {"atoms": "Si2–F3", "group": "F", "length_ang": 1.716, "bond_order": 0.47, "charge": -0.62, "hydrogen_bonds_accepted": 1, "angle_from_the_leaving_atom": 90}, {"atoms": "Si2–F4", "group": "F", "length_ang": 1.702, "bond_order": 0.51, "charge": -0.65, "hydrogen_bonds_accepted": 0, "angle_from_the_leaving_atom": 83}, {"atoms": "Si2–F6", "group": "F", "length_ang": 1.685, "bond_order": 0.53, "charge": -0.64, "hydrogen_bonds_accepted": 0, "angle_from_the_leaving_atom": 174}, {"atoms": "Si2–F7", "group": "F", "length_ang": 1.705, "bond_order": 0.5, "charge": -0.66, "hydrogen_bonds_accepted": 0, "angle_from_the_leaving_atom": 84}], "other_changing_bonds": [{"atoms": "H5–H13", "length_ang": 0.978, "bond_order": 0.41}, {"atoms": "O8–H13", "length_ang": 1.259, "bond_order": 0.39}]}, {"point": "the products' complex", "molecules": "SiHOF₄⁻ + H₂ + 3 H₂O", "free_energy_at_25_C_kJ_per_mol": {"ωB97M-V": -101.6, "PBE0-D3(BJ)": -89.4, "r²SCAN-D4": -109.4, "LC-ωPBE-D3(BJ)": -90.2, "CCSD(T)": -102.4, "ωB97M-V in C-PCM": -111.2}, "energy_without_thermal_terms_by_ωB97M-V_kJ_per_mol": -154.9, "centre": "Si2", "centre's_charge": 2.04, "centre's_neighbours": [{"atoms": "Si2–H5", "group": "H₂, which leaves", "length_ang": 3.545, "bond_order": 0, "charge": -0.01}, {"atoms": "Si2–O1", "group": "OH", "length_ang": 1.655, "bond_order": 0.71, "charge": -0.91, "hydrogen_bonds_accepted": 1}, {"atoms": "Si2–F3", "group": "F", "length_ang": 1.701, "bond_order": 0.51, "charge": -0.66, "hydrogen_bonds_accepted": 0}, {"atoms": "Si2–F4", "group": "F", "length_ang": 1.642, "bond_order": 0.59, "charge": -0.61, "hydrogen_bonds_accepted": 0}, {"atoms": "Si2–F6", "group": "F", "length_ang": 1.692, "bond_order": 0.52, "charge": -0.65, "hydrogen_bonds_accepted": 0}, {"atoms": "Si2–F7", "group": "F", "length_ang": 1.642, "bond_order": 0.58, "charge": -0.61, "hydrogen_bonds_accepted": 0}]}], "barrier": {"at_25_C_kJ_per_mol": {"ωB97M-V": 57.7, "PBE0-D3(BJ)": 46.8, "r²SCAN-D4": 39.6, "LC-ωPBE-D3(BJ)": 56.3, "CCSD(T)": 61.5, "ωB97M-V in C-PCM": 57.4}, "range_over_the_methods_kJ_per_mol": 21.9, "that_range_as_percent_of_ωB97M-V's_barrier": 38, "by_ωB97M-V_it_runs": "from intermediate 3, a side well that is reached more easily than that top, to saddle 3", "its_parts_by_ωB97M-V_kJ_per_mol": {"energy_in_a_vacuum": 81.7, "the_continuum": -16.7, "zero_point_energy": -11.0, "thermal_enthalpy": -3.6, "minus_T_times_entropy": 7.4}, "the_same_rise_by_the_structures'_B3LYP-D4_kJ_per_mol": 51.6}, "rates": [{"celsius": 25, "barrier_by_ωB97M-V_kJ_per_mol": 57.7, "log10_of_the_rate_per_second_with_1_mol_per_L_of_etchant": {"ωB97M-V": 2.7, "PBE0-D3(BJ)": 4.6, "r²SCAN-D4": 5.8, "LC-ωPBE-D3(BJ)": 2.9, "CCSD(T)": 2.0, "ωB97M-V in C-PCM": 2.7}, "log10_of_the_dilute_rate_constant_from_the_separate_reactants_by_ωB97M-V_L_per_mol_s": 4.2}, {"celsius": 80, "barrier_by_ωB97M-V_kJ_per_mol": 62.3, "log10_of_the_rate_per_second_with_1_mol_per_L_of_etchant": {"ωB97M-V": 3.7, "PBE0-D3(BJ)": 4.0, "r²SCAN-D4": 6.8, "LC-ωPBE-D3(BJ)": 2.6, "CCSD(T)": 1.9, "ωB97M-V in C-PCM": 3.8}}], "another_path": {"mechanism": "associative: the centre takes a new group, and the bond breaks afterwards", "points": ["the reactants' complex", "saddle 1", "intermediate 1", {"point": "saddle 4", "what": "Between the two ends of its descents, Si2–F7 forms, H12 moves from F7 to O9, H13 moves from O9 to O8 and H17 moves from O8 to O1.", "unstable_mode_per_cm": "244i", "that_mode_mostly_changes": ["F7–H12", "O9–H12", "Si2–F7"], "free_energy_at_25_C_kJ_per_mol": {"ωB97M-V": 40.6, "PBE0-D3(BJ)": 44.9, "r²SCAN-D4": 29.3, "LC-ωPBE-D3(BJ)": 48.3, "CCSD(T)": 56.0, "ωB97M-V in C-PCM": 40.1}, "energy_without_thermal_terms_by_ωB97M-V_kJ_per_mol": -39.1, "centre": "Si2", "centre's_charge": 1.73, "centre's_neighbours": [{"atoms": "Si2–H5", "group": "H, which leaves", "length_ang": 1.486, "bond_order": 0.8, "charge": -0.29}, {"atoms": "Si2–O1", "group": "OH", "length_ang": 1.727, "bond_order": 0.62, "charge": -0.89, "hydrogen_bonds_accepted": 1, "angle_from_the_leaving_atom": 165}, {"atoms": "Si2–F3", "group": "F", "length_ang": 1.716, "bond_order": 0.49, "charge": -0.66, "hydrogen_bonds_accepted": 0, "angle_from_the_leaving_atom": 91}, {"atoms": "Si2–F4", "group": "F", "length_ang": 1.683, "bond_order": 0.52, "charge": -0.65, "hydrogen_bonds_accepted": 0, "angle_from_the_leaving_atom": 98}, {"atoms": "Si2–F6", "group": "F", "length_ang": 1.732, "bond_order": 0.46, "charge": -0.63, "hydrogen_bonds_accepted": 1, "angle_from_the_leaving_atom": 90}, {"atoms": "Si2–F7", "group": "F", "length_ang": 2.157, "bond_order": 0.22, "charge": -0.57, "hydrogen_bonds_accepted": 1, "angle_from_the_leaving_atom": 80}], "other_changing_bonds": [{"atoms": "F7–H12", "length_ang": 1.162, "bond_order": 0.39}, {"atoms": "O8–H13", "length_ang": 1.54, "bond_order": 0.19}, {"atoms": "O9–H12", "length_ang": 1.189, "bond_order": 0.44}, {"atoms": "O9–H13", "length_ang": 1.03, "bond_order": 0.65}]}, {"point": "intermediate 3", "what": "an adduct", "molecules": "SiH₃OF₄⁻ + 3 H₂O", "free_energy_at_25_C_kJ_per_mol": {"ωB97M-V": -8.5, "PBE0-D3(BJ)": 1.3, "r²SCAN-D4": -12.9, "LC-ωPBE-D3(BJ)": 2.7, "CCSD(T)": -0.4, "ωB97M-V in C-PCM": -9.5}, "energy_without_thermal_terms_by_ωB97M-V_kJ_per_mol": -95.4, "centre": "Si2", "centre's_charge": 1.75, "centre's_neighbours": [{"atoms": "Si2–H5", "group": "H, which leaves", "length_ang": 1.491, "bond_order": 0.78, "charge": -0.31}, {"atoms": "Si2–O1", "group": "OH₂", "length_ang": 1.99, "bond_order": 0.34, "charge": -0.71, "hydrogen_bonds_accepted": 0, "angle_from_the_leaving_atom": 87}, {"atoms": "Si2–F3", "group": "F", "length_ang": 1.73, "bond_order": 0.47, "charge": -0.63, "hydrogen_bonds_accepted": 1, "angle_from_the_leaving_atom": 91}, {"atoms": "Si2–F4", "group": "F", "length_ang": 1.718, "bond_order": 0.49, "charge": -0.61, "hydrogen_bonds_accepted": 1, "angle_from_the_leaving_atom": 173}, {"atoms": "Si2–F6", "group": "F", "length_ang": 1.689, "bond_order": 0.52, "charge": -0.65, "hydrogen_bonds_accepted": 0, "angle_from_the_leaving_atom": 95}, {"atoms": "Si2–F7", "group": "F", "length_ang": 1.708, "bond_order": 0.49, "charge": -0.66, "hydrogen_bonds_accepted": 0, "angle_from_the_leaving_atom": 92}], "imaginary_modes_counted_as_real_per_cm": ["30i"]}, {"point": "saddle 5", "what": "Between the two ends of its descents, Si2–H5 breaks, H13 moves from O10 to O8, H14 moves from O8 to H5, H15 moves from O9 to O10 and H17 moves from O1 to O9.", "unstable_mode_per_cm": "789i", "that_mode_mostly_changes": ["O8–H14", "H5–H14"], "free_energy_at_25_C_kJ_per_mol": {"ωB97M-V": 53.0, "PBE0-D3(BJ)": 50.2, "r²SCAN-D4": 28.8, "LC-ωPBE-D3(BJ)": 57.5, "CCSD(T)": 66.7, "ωB97M-V in C-PCM": 52.6}, "energy_without_thermal_terms_by_ωB97M-V_kJ_per_mol": -22.5, "centre": "Si2", "centre's_charge": 1.89, "centre's_neighbours": [{"atoms": "Si2–H5", "group": "H, which leaves", "length_ang": 1.636, "bond_order": 0.41, "charge": -0.29}, {"atoms": "Si2–O1", "group": "OH", "length_ang": 1.754, "bond_order": 0.56, "charge": -0.91, "hydrogen_bonds_accepted": 1, "angle_from_the_leaving_atom": 88}, {"atoms": "Si2–F3", "group": "F", "length_ang": 1.7, "bond_order": 0.49, "charge": -0.66, "hydrogen_bonds_accepted": 0, "angle_from_the_leaving_atom": 91}, {"atoms": "Si2–F4", "group": "F", "length_ang": 1.693, "bond_order": 0.52, "charge": -0.65, "hydrogen_bonds_accepted": 0, "angle_from_the_leaving_atom": 176}, {"atoms": "Si2–F6", "group": "F", "length_ang": 1.714, "bond_order": 0.49, "charge": -0.66, "hydrogen_bonds_accepted": 0, "angle_from_the_leaving_atom": 85}, {"atoms": "Si2–F7", "group": "F", "length_ang": 1.71, "bond_order": 0.5, "charge": -0.66, "hydrogen_bonds_accepted": 0, "angle_from_the_leaving_atom": 86}], "other_changing_bonds": [{"atoms": "H5–H14", "length_ang": 1.008, "bond_order": 0.36}, {"atoms": "O8–H13", "length_ang": 1.029, "bond_order": 0.65}, {"atoms": "O8–H14", "length_ang": 1.204, "bond_order": 0.43}, {"atoms": "O10–H13", "length_ang": 1.536, "bond_order": 0.19}]}, "the products' complex"], "barrier_at_25_C_kJ_per_mol": {"ωB97M-V": 61.5, "PBE0-D3(BJ)": 50.2, "r²SCAN-D4": 41.7, "LC-ωPBE-D3(BJ)": 57.5, "CCSD(T)": 67.1, "ωB97M-V in C-PCM": 62.1}}, "net_reaction": {"about": "That bond's reaction with the neutral reagent, between separate molecules in the continuum with no explicit water, each at 1 mol/L but for water, which is pure. Against eight measured equilibria, ωB97M-V's net reactions are 28 kJ/mol (109%) too favourable for the four in which HF replaces a borate's OH, and 6 (47%) off on average for the rest. Against the NBS tables (Wagman et al., J. Phys. Chem. Ref. Data 11, Suppl. 2, 1982), ωB97M-V in SMD hydrates a lone HF 14 kJ/mol (43%) too weakly, and a water 4 kJ/mol (16%) too strongly, which by itself makes the side with HF too high.", "smiles": "F + O[SiH](F)F >> O[Si](F)(F)F + [H][H]", "free_energy_at_25_C_kJ_per_mol": {"ωB97M-V": -105.9, "PBE0-D3(BJ)": -98.9, "r²SCAN-D4": -116.6, "LC-ωPBE-D3(BJ)": -100.0, "CCSD(T)": -108.5, "ωB97M-V in C-PCM": -110.9}, "energy_without_thermal_terms_by_ωB97M-V_kJ_per_mol": -101.8}, "other_saddles_or_held_points": {"about": "These are the structures' own B3LYP-D4 energies, with no thermal terms, above the reactants' complex. None is on the paths above.", "list": [{"between": ["the products' complex", "intermediate 1"], "is_a_saddle": true, "energy_kJ_per_mol": 58.0, "changing_bonds_ang": ["Si–H 1.78", "H–H 0.92", "F–H 1.27"]}]}, "starts_in_the_search": 8984, "series": ["Si–H, with OH or F on the centre, in which what changes is the number of F groups on the centre", "Si(OH)F₂–H with each etchant"], "structures_ang": {"the separate cluster": ["O -0.076 -0.107 1.267", "Si -0.132 0.186 -0.316", "F -0.520 -1.137 -1.138", "F 1.315 0.588 -0.883", "H 0.504 -0.777 1.667", "H -1.091 1.247 -0.597"], "the reactants' complex": ["O 1.740 0.107 -1.559", "Si 2.547 0.423 -0.223", "F 2.742 -0.887 0.694", "F 1.732 1.424 0.753", "H 3.855 1.012 -0.489", "F -2.638 1.692 0.337", "F -2.404 0.811 -1.756", "O -0.520 -1.065 -1.645", "O -0.844 0.605 1.976", "O -0.654 -1.926 0.952", "H 0.818 -0.356 -1.600", "H -2.528 1.257 -0.714", "H -0.607 -1.446 -0.734", "H -1.234 -0.383 -1.708", "H -1.509 1.034 1.382", "H 0.000 1.020 1.739", "H 0.206 -2.287 1.214", "H -0.701 -1.034 1.383"], "saddle 1": ["O 1.070 -1.151 1.293", "Si -0.278 -1.211 2.170", "F 0.315 -1.711 3.611", "F -0.845 0.232 2.626", "H -1.320 -2.197 1.914", "F -1.405 -0.473 0.177", "F -1.152 -1.596 -1.830", "O 1.372 1.902 -1.639", "O -0.941 2.103 -0.206", "O 1.464 -0.825 -1.298", "H 1.130 -0.994 0.304", "H -1.294 -1.100 -0.918", "H 2.072 2.349 -1.139", "H 0.543 2.055 -1.118", "H -1.680 2.455 -0.724", "H -1.161 1.149 -0.054", "H 0.633 -1.138 -1.706", "H 1.477 0.150 -1.464"], "intermediate 1": ["O 1.430 0.935 0.227", "Si 0.494 1.612 1.443", "F 1.711 2.748 1.834", "F -0.520 2.826 0.997", "H 0.455 1.119 2.831", "F -0.772 0.469 1.034", "F -0.245 -0.948 -2.956", "O 1.085 -1.427 -1.028", "O -2.076 0.565 -1.444", "O -0.615 -2.273 0.932", "H 2.306 1.338 0.128", "H 0.348 -1.168 -2.122", "H 1.263 -0.551 -0.591", "H 0.494 -1.889 -0.380", "H -1.623 0.551 -0.579", "H -1.484 0.058 -2.032", "H -1.455 -2.639 0.615", "H -0.796 -1.323 1.091"], "saddle 2": ["O -0.154 -0.877 -1.640", "Si 1.157 -1.375 -0.642", "F 0.975 -3.036 -0.793", "F 0.063 -1.267 0.699", "H 2.300 -1.353 0.302", "F 1.494 0.824 -0.383", "F 2.227 -1.230 -1.973", "O -2.077 0.869 -1.061", "O -0.318 2.035 0.498", "O -0.551 0.485 2.653", "H 0.128 -0.725 -2.553", "H -0.443 1.613 1.396", "H -1.409 0.157 -1.280", "H -2.790 0.417 -0.584", "H -0.277 -0.251 2.061", "H -1.092 1.694 -0.053", "H 0.163 0.568 3.304", "H 0.603 1.452 0.050"], "intermediate 2": ["O -1.627 0.592 -0.510", "Si -1.455 -1.137 -0.195", "F -2.263 -1.487 -1.682", "F -2.938 -1.180 0.684", "H -1.206 -2.595 0.073", "F -0.580 -0.698 1.261", "F 0.125 -1.126 -1.107", "O 0.265 2.360 -0.231", "O 1.933 0.504 -0.532", "O 1.974 -0.333 1.903", "H -2.104 0.740 -1.338", "H 1.251 -0.186 -0.848", "H 1.347 1.366 -0.435", "H -0.517 1.722 -0.347", "H 2.126 0.206 0.426", "H 1.024 -0.574 1.787", "H 0.204 2.996 -0.960", "H 2.440 -1.171 2.052"], "saddle 3": ["O -1.120 -1.376 -0.525", "Si 0.341 -1.037 -1.419", "F -0.053 0.631 -1.334", "F 1.841 -0.630 -2.111", "H 1.194 -0.902 0.009", "F -0.371 -1.208 -2.936", "F 0.809 -2.675 -1.351", "O 0.792 0.426 1.764", "O 0.969 2.606 0.222", "O -1.778 -0.155 1.741", "H -1.240 -2.326 -0.389", "H 0.312 3.304 0.372", "H 1.011 -0.316 0.771", "H 0.885 1.334 1.359", "H 0.579 2.028 -0.469", "H -0.199 0.295 1.891", "H -1.617 -0.602 0.858", "H -2.355 0.600 1.548"], "the products' complex": ["O 0.884 0.660 0.463", "Si 2.356 0.554 -0.286", "F 2.594 -1.041 0.253", "F 3.742 0.994 0.477", "H -0.500 -1.155 -1.505", "F 2.187 2.137 -0.859", "F 2.509 0.028 -1.835", "O -2.746 -0.476 0.694", "O -1.460 1.664 -0.461", "O -0.362 -1.434 1.669", "H 0.551 -0.155 0.917", "H -1.648 2.507 -0.021", "H -1.258 -1.194 1.323", "H -0.558 1.402 -0.147", "H -2.368 0.318 0.239", "H -3.123 -1.016 -0.017", "H -0.151 -2.285 1.257", "H -0.649 -1.508 -2.162"], "saddle 4": ["O 0.251 -0.980 1.150", "Si -1.144 -1.547 0.306", "F -1.909 -1.886 1.804", "F -0.621 -3.128 0.059", "H -2.446 -1.657 -0.403", "F -0.416 -0.954 -1.150", "F -1.893 0.460 0.556", "O 1.769 1.073 0.400", "O -0.469 2.301 0.231", "O 1.931 -0.050 -2.153", "H 0.151 -1.064 2.109", "H -1.195 1.377 0.410", "H 0.484 1.915 0.290", "H 2.005 0.829 -0.523", "H -0.567 2.935 0.961", "H 1.065 -0.420 -1.874", "H 1.278 0.265 0.726", "H 1.726 0.532 -2.900"], "intermediate 3": ["O 0.361 1.410 -0.708", "Si 1.227 -0.212 -1.469", "F 2.007 -0.349 0.069", "F -0.083 -1.100 -0.802", "H 2.304 0.694 -1.962", "F 1.925 -1.628 -2.069", "F 0.276 0.067 -2.860", "O -2.584 -0.677 0.151", "O -0.996 1.157 1.528", "O 0.946 -0.515 2.552", "H -0.157 1.327 0.161", "H -1.699 0.564 1.177", "H -1.740 -0.864 -0.314", "H -3.156 -0.274 -0.519", "H -0.387 0.555 2.021", "H 0.640 -1.417 2.729", "H -0.246 1.818 -1.346", "H 1.361 -0.556 1.661"], "saddle 5": ["O -1.618 -0.172 -1.047", "Si -0.284 -1.247 -1.425", "F 0.741 0.109 -1.486", "F -0.557 -1.216 -3.096", "H -0.023 -1.392 0.183", "F -1.295 -2.615 -1.220", "F 1.066 -2.277 -1.625", "O 1.686 -0.648 1.371", "O -1.341 1.921 0.553", "O 1.067 1.815 1.719", "H -2.430 -0.661 -0.857", "H -1.443 2.701 -0.013", "H 1.482 0.347 1.536", "H 0.787 -1.048 0.676", "H 0.163 1.895 1.300", "H 2.499 -0.684 0.836", "H -1.443 1.134 -0.061", "H 0.944 2.038 2.654"]}, "run_times": ["search by a learned potential (OrbMol-v2) plus a model of solvation, 2 runs (12 to 18 atoms): 333 to 1,121 s each on 16 vCPUs (AMD EPYC, Intel Xeon).", "convergence of saddles, with the descents to their ends, by B3LYP-D4 in C-PCM water, in PySCF, 6 runs (18 atoms): 239 to 447 s each on 8 vCPUs (AMD EPYC, Intel Xeon).", "relaxation of the lowest candidates by B3LYP-D4 in C-PCM water, in PySCF, 5 runs (18 atoms): 167 to 245 s each on 8 vCPUs (AMD EPYC, Intel Xeon).", "vibrations by B3LYP-D4 in C-PCM water, in PySCF, 10 runs (18 atoms): 200 to 323 s each on 16 vCPUs (AMD EPYC, Intel Xeon).", "def2-TZVPD single points in PySCF, in four functionals in SMD water, and in ωB97M-V also in C-PCM and a vacuum, 16 runs (2 to 18 atoms): 5 to 464 s each on 4 vCPUs (AMD EPYC, Intel Xeon).", "search by a learned potential (OrbMol-v2) plus a model of solvation, 4 runs (2 to 6 atoms): 11 to 119 s each on 4 vCPUs (AMD EPYC).", "relaxation of the lowest candidates by B3LYP-D4 in C-PCM water, in PySCF, 5 runs (2 to 12 atoms): 12 to 105 s each on 4 vCPUs (AMD EPYC).", "vibrations by B3LYP-D4 in C-PCM water, in PySCF, 5 runs (2 to 12 atoms): 4 to 189 s each on 4 vCPUs (AMD EPYC)."]}